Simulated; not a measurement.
{"title": "A matched pair for the selective deposition of Mo: Mo(CO)₆, with benzotriazole as the inhibitor, on TiN(100) and on Al₂O₃", "precursor": "Mo(CO)₆ [hexacarbonylmolybdenum]", "inhibitor": "benzotriazole", "co-reactant": "H₂ [hydrogen]", "series": ["Selective deposition: Mo(CO)₆ [hexacarbonylmolybdenum], after each inhibitor, on two surfaces. The first is bare TiN(100), and the second is amorphous Al₂O₃ with 7.2 OH per nm²"], "method": "Plane-wave PAW DFT, on periodic slabs. Learned potentials quenched any glass and proposed the poses and paths, and r²SCAN+rVV10 refined the lowest, so it gives the structures, bond lengths and charges. The other functionals' energies are single points on those structures, with hybrids only where the slab has a gap. A lower pose or path may exist, and only a few sorts of first reaction were searched. On a layer those were up to three sorts at what is left of the surface, and one attack on the inhibitor.", "known_errors": "Such calculations failed our test of whether they predict a measured selectivity. A kinetic rule, which we fixed beforehand, turned their energies into a call of growth on one surface, on the other, or with no selectivity. It was right for 22 of 50 published cases (44%), where always saying “no selectivity” is right for 25. Of the 25 selective cases it got 6 and had 3 backwards, and it called 9 of the other 25 selective. Where all the functionals agreed it was right for 19 of 38. On 24 further cases it got 11, as does that same guess. This tests the slabs, the energies and that rule together, and says nothing of any one energy's accuracy. The simpler comparisons of rates that are given here weren't tested themselves, and neither they nor the methods' agreement should be read as a forecast of whether or where a film grows. Each surface is one small, ideal patch, which is taken to stay as it is. A rate is that of the most reactive site that was found, however scarce, so a face with few such sites can seem as reactive as one with many. Steps, grain boundaries, dirt, later reactions, the precursor's decomposition in the gas and the growth of nuclei are left out, so a ratio of first steps' rates isn't a film's selectivity. This method's transition states missed our check against measurements: r²SCAN+rVV10 put 18 of 19, mostly of small molecules on silicon and metals, lower against the gas than experiments do, and was off by 0.38 eV on average (76% of their mean size, or 3.7 decades in a rate at 250 °C), and rev-vdW-DF2 by 0.30 eV (59%). A second check judged r²SCAN+rVV10's mean errors by pass marks that we fixed beforehand. Its measurements are mostly of small molecules, and its desorptions mostly of weakly bound ones, near 200 K. The 55 free-energy barriers to desorption from metals were 22% off, mostly too high, which passes, but is no better than guessing one value for all (rev-vdW-DF2 was 30% off, mostly too low, and misses). Without Au and Ag r²SCAN+rVV10's error is 32%, which would miss. The 31 on bare oxides and graphite were 18% off, which passes (rev-vdW-DF2 was 29% off, and misses). The 20 prefactors of desorption were 1.5 decades off, mostly too high, which only just passes, but is no better than guessing one value for all. The 16 free-energy barriers to a first reaction on metals were 26% off, mostly too low, which misses (rev-vdW-DF2 was 26% off, mostly too low, and misses). The 14 free-energy barriers to a layer's decomposition on metals were 51% off, mostly too high, which misses, and is no better than guessing one value for all (rev-vdW-DF2 was 50% off, and misses). The worst was four times too high, in a perfect layer that left its fragments no free site, and 3 more layers gave no value. The 10 chances that a precursor reacts at a collision were 4.2 decades off, too high in 8, which misses, and is no better than guessing one value for all (rev-vdW-DF2 was 4.0 decades off, too high in 8, and misses). About half of those references are our estimates from the dose that saturates a face, whereas the calculation is for its best site. The 12 chances that H₂ or CH₄ reacts at a collision with a metal were 1.6 decades off, too high in 12, which passes (rev-vdW-DF2 was 1.0 decades off, too high in 10, and passes). The 43 full layers' densities were 27% off, which misses. On metals the outcome was right for 42 of 43 molecules that react on heating, and 18 of 27 that leave whole, which misses. Another 5 of its slowest cases hadn't ended. No rate was checked for a precursor of Mo, Ru or Hf, on a native oxide, or for any precursor on a layer. The Al₂O₃ slab isn't in its lowest form. The values here count from the slab as it was prepared, unless they say otherwise.", "definitions": "Energies are electronic ones, in eV, with no zero-point term. A binding energy, a top and a reaction energy count from the surface and the molecule apart, and are negative where they lie lower. A reaction's top is its highest saddle, or what stands in for one, and its products may lie higher still. Its barrier is that top above the whole molecule's bound state, as it's given. No barrier was searched between that state and the gas or a path's start, so the desorption barrier is taken as the binding's size. A reaction's values are those of the site where its path was followed, and its product may lie lower at another. A table of the fastest reaction's rates takes each method's own fastest at each temperature. But on a layer each reaction's way in from the gas was followed too, and gives the top where it's the harder step. A layer's loss counts from the intact layer, with any co-reactant apart. It's that of one of the better-held molecules, so a weaker one may go sooner, and the last ones later. A method that has no value for it is given r²SCAN+rVV10's in the fates. Those and the uptakes are a freshly dosed layer's, before any co-reactant. A star marks what is bound to the surface, and ·H a molecule or ligand that has taken up a hydrogen.", "rates": {"about": "Rates are by transition-state theory, from each named method's energies on r²SCAN+rVV10's structures, with a value for each temperature. The spread is the range of the methods' logarithms. rev-vdW-DF2 and optB88-vdW are close kin, so their agreement shows little. Gases are ideal, with their translation, rigid rotation, symmetry number and spin. Calculated vibrations are r²SCAN+rVV10's harmonic ones, of the whole molecule and of the surface's light atoms that it engages. A small imaginary one counts as real, and any under 50 cm⁻¹ is raised to that. Estimated vibrations come from a rule of ours, which turns a gas's rigid motions into soft vibrations and is fitted to calculated ones, so their prefactors are only typical ones. On 919 calculated states, most of them outside that fit, it misses the free energy's thermal part by 12% on average (about 13-fold in a rate at 280 °C), and by far more with bulky ligands, so it's shifted to match a like calculated state where there is one. For a bulky precursor that is bonded or reacting on an insulator's layer, that shift instead comes from fits of ours to how tightly its structure is held, made on about 4,000 calculated states. With each face left out in turn, they miss those states' thermal part by 5% on average (about threefold in a rate at 250 °C). They're less sure in the most crowded states, and at a top that is no saddle. On a conductor's layer the same fits are used, and are less sure, since they were made on insulators. They're corrected there by half of their mean miss on the clean face, for that precursor or else for others. Every site is taken to cover 0.2 nm², to match the calculated one, to ignore its neighbours and to trap each molecule that strikes it while it's empty. Desorption follows from that by detailed balance. “At once” marks a constant over kT/h, about 10¹³ s⁻¹, where this theory fails and no spread is given. A reaction's rate is how fast an unreacted site is converted for good, if that were its only reaction. A product can fall back until its by-product leaves, or until a further step uses it up, which is assumed to take a second. Only the time that a site spends unreacted is counted, so a rate can exceed that step's. A layer's group that leaves as a molecule counts as lost only once it's in the gas. An H atom that splits off an arriving molecule on a metal is assumed not to return. The rate includes the wait for a molecule, so it can't exceed the collisions, and methods that all reach that limit may still differ on the barrier. Tunnelling, other conformers and a weakly bound molecule's free gliding are left out, so the spread isn't the whole error. These are single steps on an ideal face, and not rates of growth.", "celsius": [150, 250, 350], "pressures_Pa": {"precursor": 10, "inhibitor": 100, "co-reactant": 100}}, "surfaces": {"TiN(100)": {"is": "bare TiN(100)", "work_function_eV": {"r²SCAN+rVV10": 2.79}}, "Al₂O₃": {"is": "amorphous Al₂O₃ with 7.2 OH per nm²", "note": "This is one patch of 1.1 nm² of one glass, whose sites differ from each other and from other patches'.", "slab's_band_edges_from_the_vacuum_eV": {"r²SCAN+rVV10": {"highest_filled": -6.72, "lowest_empty": -2.14}, "HSE06-D3(BJ)": {"highest_filled": -7.6, "lowest_empty": -1.92}}}}, "precursor_on_the_clean_surfaces": {"TiN(100)": {"cell": "1.16 nm², 104 atoms before the gas, 3×3 k-points and 540 eV", "whole_molecule": {"held_by": "2 bonds between its C and the face's Ti and 4 bonds between its O and the face's Ti", "shortest_distances_Å": {"its C to the face's Ti": 2.12, "its O to the face's Ti": 2.11}, "its_most_stretched_bond": "Mo–C, by 9%", "bader_charge_of_the_bound_molecule_e": -1.31, "binding_energy_eV": {"r²SCAN+rVV10": -1.66, "rev-vdW-DF2": -1.1, "optB88-vdW": -1.33, "spread": "0.56 eV (34%)"}, "vibrations": "calculated", "desorption": {"log10_prefactor_per_second_at_250_C": 19.5, "log10_rate_constant_per_second": {"r²SCAN+rVV10": [0.3, 4.0, 6.5], "rev-vdW-DF2": [7.0, 9.4, 11.0], "optB88-vdW": [4.2, 7.2, 9.1], "spread": [6.7, 5.4, 4.5]}}}, "fastest_reaction_by_r²SCAN+rVV10_at_250_C": {"equation": "Mo(CO)₆ → Mo(CO)₅* + CO* (one of its paths)", "doubts": ["Some of these results are doubtful; see the notes after them."], "sort": "scission of its Mo–CO bond", "lengths_at_its_top_Å": {"Mo–C, parting": 2.5}, "bader_charge_of_the_gas's_atoms_at_its_end_e": -1.59, "reaction_energy_eV": {"r²SCAN+rVV10": -2.49, "rev-vdW-DF2": -1.81, "optB88-vdW": -2.11, "spread": "0.68 eV (27%)"}, "vibrations": "calculated", "log10_prefactor_per_second_at_250_C": 13.7, "notes_on_the_results": {"doubts": ["Its saddle is DFT's version of a proposed path's top, and wasn't joined to the reactants and the product, so a higher one may lie on the way.", "Its reaction energy is that of a lower form of the product, to which no way was calculated."]}}, "other_reactions": [{"equation": "Mo(CO)₆ → MoC₆O₆*, with new covalent bonds", "no_result": "DFT followed it, but its top, its product or its rate was unsound, so its values are left out. As calculated it wasn't clearly faster than those that are given, though it might be."}, {"equation": "Mo(CO)₆ → Mo(CO)₅* + CO* (one of its paths)", "doubts": ["Some of these results are doubtful; see the notes after them."], "r²SCAN+rVV10": {"reaction_energy_eV": -2.49}, "notes_on_the_results": {"doubts": ["Its saddle is very loose, or another motion's.", "Its reaction energy is that of a lower form of the product, to which no way was calculated."]}}]}, "Al₂O₃": "It isn't given here."}, "inhibitor_on_the_clean_surfaces": {"TiN(100)": {"cell": "1.16 nm², 104 atoms before the gas, 3×3 k-points and 510 eV", "whole_molecule": {"held_by": "3 bonds between its N and the face's Ti", "shortest_distances_Å": {"its N to the face's Ti": 2.12}, "its_most_stretched_bond": "N–N, by 10%", "bader_charge_of_the_bound_molecule_e": -0.96, "binding_energy_eV": {"r²SCAN+rVV10": -1.65, "rev-vdW-DF2": -1.3, "optB88-vdW": -1.53, "spread": "0.35 eV (21%)"}, "vibrations": "calculated", "desorption": {"log10_prefactor_per_second_at_250_C": 18.2, "log10_rate_constant_per_second": {"r²SCAN+rVV10": [-0.8, 2.8, 5.3], "rev-vdW-DF2": [3.3, 6.2, 8.1], "optB88-vdW": [0.6, 4.0, 6.2], "spread": [4.1, 3.4, 2.8]}}}, "fastest_reaction_by_r²SCAN+rVV10_at_250_C": {"equation": "benzotriazole → C₆H₄N₃* + H*, by N–H scission, with the H going to the face's N", "doubts": ["Some of these results are doubtful; see the notes after them."], "sort": "scission of its N–H bond at the face's N", "lengths_at_its_top_Å": {"N–H, parting": 1.27, "H–N, forming": 1.37}, "bader_charge_of_the_gas's_atoms_at_its_end_e": -0.43, "reaction_energy_eV": {"r²SCAN+rVV10": -1.62, "rev-vdW-DF2": -1.34, "optB88-vdW": -1.52, "spread": "0.28 eV (17%)"}, "vibrations": "calculated and estimated", "log10_prefactor_per_second_at_250_C": 13.2, "notes_on_the_results": {"doubts": ["By r²SCAN+rVV10 at 250 °C its H could return within a second, so its rate holds only if that H is carried off."]}}, "other_reactions": [{"equation": "benzotriazole → C₆H₅N₃*, with its ring open", "r²SCAN+rVV10": {"reaction_energy_eV": -2.18}}]}, "Al₂O₃": {"cell": "1.11 nm², 111 atoms before the gas, 1×1 k-points and 540 eV", "doubts": ["Some of these results are doubtful; see the notes after them."], "whole_molecule": {"held_by": "1 bond between its N and the face's Al and 1 hydrogen bond between its H and the face's O", "shortest_distances_Å": {"its N to the face's Al": 2.05, "its H to the face's O": 1.77}, "its_most_stretched_bond": "N–H, by 4%", "bader_charge_of_the_bound_molecule_e": -0.03, "binding_energy_eV": {"r²SCAN+rVV10": -1.57, "rev-vdW-DF2": -1.42, "optB88-vdW": -1.54, "HSE06-D3(BJ)": -1.56, "ωB97M-V": -1.53, "spread": "0.15 eV (10%)"}, "vibrations": "calculated", "desorption": {"log10_prefactor_per_second_at_250_C": 18.4, "log10_rate_constant_per_second": {"r²SCAN+rVV10": [1.2, 4.5, 6.7], "rev-vdW-DF2": [2.9, 5.8, 7.8], "optB88-vdW": [1.4, 4.7, 6.9], "HSE06-D3(BJ)": [1.2, 4.5, 6.7], "ωB97M-V": [1.6, 4.8, 7.0], "spread": [1.7, 1.3, 1.1]}}}, "fastest_reaction_by_r²SCAN+rVV10_at_250_C": {"equation": "OH* + benzotriazole → C₆H₄N₃* + H₂O", "sort": "condensation of its N–H with the face's O–H group", "lengths_at_its_top_Å": {"N–H, parting": 1.21, "H–O, forming": 1.27, "Al–N, forming": 2.64}, "desorption_barrier_of_the_by_product_eV": {"r²SCAN+rVV10": 0.83, "rev-vdW-DF2": 0.79, "optB88-vdW": 0.83, "HSE06-D3(BJ)": 0.7, "ωB97M-V": 0.75, "spread": "0.13 eV (16%)"}, "vibrations": "calculated", "log10_prefactor_per_second_at_250_C": 12.3}, "other_reactions": [{"equation": "benzotriazole → C₆H₄N₃* + H*, by N–H scission", "r²SCAN+rVV10": {"reaction_energy_eV": -1.11}, "notes_on_the_results": {"doubts": ["At 250 °C its product mostly falls back."]}}], "notes_on_the_results": {"doubts": ["One of the face's protons moved to, or well towards, another atom under the bound molecule. The binding includes that, and no barrier to it was searched for."]}}}, "inhibitor_layers": {"TiN(100)": {"form": "a layer of C₆H₄N₃ from benzotriazole, held by N–Ti bonds (benzotriazole → C₆H₄N₃* + ½ H₂)", "doubts": ["Some of these results are doubtful; see the notes after them."], "molecules_in_the_cell": 9, "molecules_per_nm2": 5.0, "height_Å": 7.1, "bonds_to_the_face": {"N–Ti": {"for_each_molecule": 2.0, "mean_Å": 2.17}}, "share_of_the_face_hidden_from_above": 1.0, "widest_opening_from_above_Å": 0.3, "widest_opening_with_one_missing_Å": 1.3, "energy_of_adding_the_first_eV": {"r²SCAN+rVV10": -2.14, "rev-vdW-DF2": -1.88, "optB88-vdW": -2.05, "spread": "0.26 eV (12%)"}, "notes_on_the_results": {"doubts": ["The program warned of the cell with 1 molecule (density in vacuum).", "The program warned of the cell with 2 molecules (density in vacuum).", "The program warned of the cell with 3 molecules (density in vacuum).", "The program warned of the cell with 4 molecules (density in vacuum).", "The program warned of the cell with 5 molecules (density in vacuum).", "The program warned of the cell with 6 molecules (density in vacuum).", "The program warned of the cell with 7 molecules (density in vacuum).", "The program warned of the cell with 8 molecules (density in vacuum).", "The program warned of the cell with 9 molecules (density in vacuum).", "The program warned of the cell with 10 molecules (density in vacuum).", "The program warned of the layer with a hole (density in vacuum)."]}}, "Al₂O₃": {"form": "a layer of C₆H₄N₃ from benzotriazole, held by N–Al bonds, in place of some of the face's OH (benzotriazole + OH* → C₆H₄N₃* + H₂O)", "molecules_in_the_cell": 4, "molecules_per_nm2": 3.6, "height_Å": 4.3, "bonds_to_the_face": {"N–Al": {"for_each_molecule": 1.2, "mean_Å": 1.94}}, "hydrogen_bonds": {"the face's O–H to its N": {"for_each_molecule": 1.0, "mean_Å": 1.71}}, "share_of_the_face_hidden_from_above": 0.94, "widest_opening_from_above_Å": 1.0, "widest_opening_with_one_missing_Å": 3.3, "face's_protons_left_in_the_cell": {"O–H": 4}, "energy_of_adding_the_first_eV": {"r²SCAN+rVV10": -0.63, "rev-vdW-DF2": -0.55, "optB88-vdW": -0.71, "HSE06-D3(BJ)": -0.77, "ωB97M-V": -0.7, "spread": "0.22 eV (35%)"}, "loss_by_heat": {"equation": "C₆H₄N₃* + H* → benzotriazole", "doubts": ["Some of these results are doubtful; see the notes after them."], "note": "In r²SCAN+rVV10 its top is crossed far faster than this, and the rate is set by the escape of what leaves.", "reaction_energy_with_the_by_product_adsorbed_eV": {"r²SCAN+rVV10": -0.21, "rev-vdW-DF2": -0.19, "optB88-vdW": -0.18, "HSE06-D3(BJ)": -0.17, "ωB97M-V": -0.21, "spread": "0.04 eV (19%)"}, "reaction_energy_with_the_by_product_in_the_gas_eV": {"r²SCAN+rVV10": 1.43, "rev-vdW-DF2": 1.26, "optB88-vdW": 1.57, "HSE06-D3(BJ)": 1.5, "ωB97M-V": 1.57, "spread": "0.31 eV (22%)"}, "vibrations": "calculated", "log10_rate_per_molecule_per_second": {"r²SCAN+rVV10": [-0.5, 3.0, 5.3], "rev-vdW-DF2": [1.6, 4.7, 6.8], "optB88-vdW": [-1.9, 1.8, 4.4], "HSE06-D3(BJ)": [-0.9, 2.7, 5.0], "ωB97M-V": [-2.2, 1.6, 4.2], "spread": [3.8, 3.1, 2.6]}, "notes_on_the_results": {"doubts": ["The layer is crowded, in that its weakest molecule gains 0.5 eV less than a lone one in r²SCAN+rVV10. Any one molecule's loss can relieve that, so a fast loss may only thin the layer."]}}, "loss_by_H₂": {"equation": "C₆H₄N₃* + H₂ → benzotriazole + H*", "doubts": ["Some of these results are doubtful; see the notes after them."], "reaction_energy_with_the_by_product_in_the_gas_eV": {"r²SCAN+rVV10": 1.85, "rev-vdW-DF2": 1.82, "optB88-vdW": 2.15, "HSE06-D3(BJ)": 1.78, "ωB97M-V": 1.89, "spread": "0.37 eV (20%)"}, "vibrations": "calculated", "log10_rate_per_molecule_per_second": {"r²SCAN+rVV10": [-15.0, -11.1, -8.7], "rev-vdW-DF2": [-15.9, -12.2, -9.7], "optB88-vdW": [-18.6, -13.6, -10.6], "HSE06-D3(BJ)": [-14.5, -11.0, -8.7], "ωB97M-V": [-15.6, -11.6, -9.2], "spread": [4.1, 2.6, 1.9]}, "notes_on_the_results": {"doubts": ["This is of H₂'s binding. One of the face's protons moved to, or well towards, another atom under the bound molecule. The binding includes that, and no barrier to it was searched for.", "The layer is crowded, in that its weakest molecule gains 0.5 eV less than a lone one in r²SCAN+rVV10. Any one molecule's loss can relieve that, so a fast loss may only thin the layer."]}}}}, "precursor_on_a_full_layer": {"TiN(100)": {"cell": "1.78 nm², with 277 atoms in the slab and its layer, 2×2 k-points and a cutoff of 540 eV", "not_searched": ["The clean face's reaction Mo(CO)₆ → MoC₆O₆*, with new covalent bonds wasn't searched here."], "whole_molecule": {"held_by": "no bond or hydrogen bond, going by distances", "shortest_distances_Å": {"its O to an inhibitor's H": 2.61}, "height_of_its_Mo_above_the_undisturbed_layer's_highest_heavy_atom_Å": 3.8, "bader_charge_of_the_bound_molecule_e": -0.02, "binding_energy_eV": {"r²SCAN+rVV10": -0.39, "rev-vdW-DF2": -0.32, "optB88-vdW": -0.5, "spread": "0.18 eV (46%)"}, "vibrations": "estimated", "desorption": {"log10_rate_constant_per_second": {"r²SCAN+rVV10": ["at once", "at once", "at once"], "rev-vdW-DF2": ["at once", "at once", "at once"], "optB88-vdW": [11.7, 12.7, "at once"]}}}}, "Al₂O₃": {"note": "These take the layer as given, though r²SCAN+rVV10 doesn't show it to stay at 250 or 350 °C.", "cell": "1.11 nm², with 155 atoms in the slab and its layer, 1×1 k-points and a cutoff of 540 eV", "whole_molecule": {"held_by": "no bond or hydrogen bond, going by distances", "shortest_distances_Å": {"its C to an inhibitor's H": 2.75}, "height_of_its_Mo_above_the_undisturbed_layer's_highest_heavy_atom_Å": 1.8, "bader_charge_of_the_bound_molecule_e": -0.04, "binding_energy_eV": {"r²SCAN+rVV10": -0.61, "rev-vdW-DF2": -0.48, "optB88-vdW": -0.76, "HSE06-D3(BJ)": -0.64, "ωB97M-V": -0.67, "spread": "0.28 eV (46%)"}, "vibrations": "estimated", "desorption": {"log10_prefactor_per_second_at_250_C": 16.4, "log10_rate_constant_per_second": {"r²SCAN+rVV10": [10.5, 11.7, 12.4], "rev-vdW-DF2": [12.0, 12.8, "at once"], "optB88-vdW": [8.7, 10.2, 11.2], "HSE06-D3(BJ)": [10.1, 11.3, 12.1], "ωB97M-V": [9.8, 11.1, 11.9], "spread": [3.3, 2.6, null]}}}, "fastest_reaction_by_r²SCAN+rVV10_at_250_C": {"equation": "[C₆H₄N₃]* + Mo(CO)₆ → [C₆H₄N₃]Mo(CO)₅* + CO, where the inhibitor's group is in square brackets", "sort": "an attack at a lone pair of the inhibitor's N", "lengths_at_its_top_Å": {"Mo–C, parting": 2.89, "Mo–N, forming": 2.91}, "reaction_energy_with_the_by_product_in_the_gas_eV": {"r²SCAN+rVV10": 0.43, "rev-vdW-DF2": 0.65, "optB88-vdW": 0.29, "HSE06-D3(BJ)": 0.51, "ωB97M-V": 0.16, "spread": "0.49 eV (114%)"}, "desorption_barrier_of_the_by_product_eV": {"r²SCAN+rVV10": 0.19, "rev-vdW-DF2": 0.17, "optB88-vdW": 0.25, "HSE06-D3(BJ)": 0.2, "ωB97M-V": 0.22, "spread": "0.08 eV (42%)"}, "vibrations": "estimated", "log10_prefactor_per_second_at_250_C": 11.7}}}, "precursor_on_a_layer_with_one_molecule_missing": {"TiN(100)": {"cell": "1.78 nm², with 264 atoms in the slab and its layer, 2×2 k-points and a cutoff of 540 eV", "not_searched": ["The clean face's reaction Mo(CO)₆ → MoC₆O₆*, with new covalent bonds wasn't searched here."], "whole_molecule": {"held_by": "no bond or hydrogen bond, going by distances", "shortest_distances_Å": {"its O to an inhibitor's H": 2.44}, "height_of_its_Mo_above_the_undisturbed_layer's_highest_heavy_atom_Å": 3.5, "bader_charge_of_the_bound_molecule_e": -0.02, "binding_energy_eV": {"r²SCAN+rVV10": -0.39, "rev-vdW-DF2": -0.31, "optB88-vdW": -0.5, "spread": "0.19 eV (49%)"}, "vibrations": "estimated", "desorption": {"log10_rate_constant_per_second": {"r²SCAN+rVV10": ["at once", "at once", "at once"], "rev-vdW-DF2": ["at once", "at once", "at once"], "optB88-vdW": [11.8, 12.7, "at once"]}}}, "fastest_reaction_by_r²SCAN+rVV10_at_250_C": {"equation": "Mo(CO)₆ → Mo(CO)₅* + CO*", "doubts": ["Its way in between the inhibitors wasn't followed all the way from the gas, and may have a higher point."], "sort": "scission of its Mo–CO bond", "lengths_at_its_top_Å": {"Mo–C, parting": 3.83}, "reaction_energy_eV": {"r²SCAN+rVV10": 1.34, "rev-vdW-DF2": 1.88, "optB88-vdW": 1.46, "spread": "0.54 eV (40%)"}, "vibrations": "estimated", "log10_prefactor_per_second_at_250_C": 8.9}}, "Al₂O₃": {"note": "These take the layer as given, though r²SCAN+rVV10 doesn't show it to stay at 250 or 350 °C.", "cell": "1.11 nm², with 144 atoms in the slab and its layer, 1×1 k-points and a cutoff of 540 eV", "doubts": ["Some of these results are doubtful; see the notes after them."], "whole_molecule": {"held_by": "no bond or hydrogen bond, going by distances", "shortest_distances_Å": {"its C to the face's H": 2.52}, "height_of_its_Mo_above_the_undisturbed_layer's_highest_heavy_atom_Å": 0.0, "bader_charge_of_the_bound_molecule_e": -0.05, "binding_energy_eV": {"r²SCAN+rVV10": -0.83, "rev-vdW-DF2": -0.64, "optB88-vdW": -1.01, "HSE06-D3(BJ)": -0.83, "ωB97M-V": -0.88, "spread": "0.37 eV (45%)"}, "vibrations": "estimated", "desorption": {"log10_prefactor_per_second_at_250_C": 16.4, "log10_rate_constant_per_second": {"r²SCAN+rVV10": [9.2, 10.6, 11.5], "rev-vdW-DF2": [11.5, 12.4, 13.1], "optB88-vdW": [7.0, 8.8, 10.0], "HSE06-D3(BJ)": [9.1, 10.5, 11.5], "ωB97M-V": [8.6, 10.1, 11.1], "spread": [4.5, 3.6, 3.1]}}}, "fastest_reaction_by_r²SCAN+rVV10_at_250_C": {"equation": "[C₆H₄N₃]* + Mo(CO)₆ → [C₆H₄N₃]Mo(CO)₅* + CO, where the inhibitor's group is in square brackets", "doubts": ["Some of these results are doubtful; see the notes after them."], "sort": "an attack at a lone pair of the inhibitor's N", "lengths_at_its_top_Å": {"Mo–C, parting": 2.78, "Mo–N, forming": 2.88}, "reaction_energy_with_the_by_product_in_the_gas_eV": {"r²SCAN+rVV10": 0.0, "rev-vdW-DF2": 0.15, "optB88-vdW": -0.16, "HSE06-D3(BJ)": 0.0, "ωB97M-V": -0.22, "spread": "0.37 eV"}, "desorption_barrier_of_the_by_product_eV": {"r²SCAN+rVV10": 0.18, "rev-vdW-DF2": 0.17, "optB88-vdW": 0.25, "HSE06-D3(BJ)": 0.19, "ωB97M-V": 0.21, "spread": "0.08 eV (44%)"}, "vibrations": "calculated and estimated", "log10_prefactor_per_second_at_250_C": 12.4, "notes_on_the_results": {"doubts": ["Its saddle wasn't followed down to the reactants and the products."]}}, "other_reactions": [{"equation": "Mo(CO)₆ → Mo(CO)₅* + CO", "doubts": ["Some of these results are doubtful; see the notes after them."], "r²SCAN+rVV10": {"reaction_energy_with_the_by_product_in_the_gas_eV": 0.68}, "notes_on_the_results": {"doubts": ["Other bonds changed too, or an inhibitor was pushed up, and the energies include that."]}}], "notes_on_the_results": {"doubts": ["A proton of the surface has already moved in the bound state, from which no path was searched, so a barrier from it is an upper limit, and a rate that waits on it a lower one.", "Other bonds changed too, or an inhibitor was pushed up, and the energies include that."]}}}, "comparison": {"about": "These are calculated steps on ideal slabs, and no forecast of whether or where a film grows, even where the methods agree. A rule that we built on such steps called 22 of 50 published cases of selective deposition rightly (44%), where always saying “no selectivity” gets 25. What follows comes from the same states as the rates above. The precursor's uptake is how often an empty site gains it for at least a second. Where the bound molecule stays that long, every collision is assumed to count, less any that a calculated saddle before that state turns back. Otherwise it's the collisions times the chance of its likeliest reaction that leaves its central atom there. It has a range where a product can fall back or carry that atom off, or where the whole molecule, if it ignored its neighbours, would fill most sites but leaves within a second, as the further step that uses that state up takes a second or no time. Where r²SCAN+rVV10 has a by-product leave within that second, its calculated exit is the further step, and gives no range. By our own criterion the inhibitor stays where a lone molecule takes the layer's form within 100 s at 100 Pa, and then can't return to the gas within a second. A form that loses an H to a metal, or an acidic one to a bare metallic nitride's N or a metal's adsorbed O (whose hop to the metal is assumed), stays instead unless it's over 0.2 eV uphill in free energy, with that H adsorbed or gone as H₂ at 0.1 Pa, and always where we lack the H's energy. The layer is then taken to be complete, unless heat removes one of its molecules, or takes one over the top of a scission on a metal (other than a β hydrogen's), within a second, which may only thin it, and the precursor then has no rate. Nor has it where a form that wouldn't last crosses such a top, or loses one of two fragments other than H, sooner than it returns to the gas. Otherwise, where no form stays the surface is taken to be clean, though a few molecules may still break there, and where only another form does, whose layer wasn't calculated, the precursor has no rate. A layer is full by our own cut-off on what a further molecule gains, and a missing molecule's site is as it was before the inhibitor came. Further bonds, cross-links and reactions of a molecule's leftover ligands are left out, and only a few sorts of loss were searched. A form that has given off a by-product is assumed not to return, though on a hydroxylated oxide it might, by taking a neighbouring OH's proton.", "the_inhibitor's_fate": {"TiN(100)": {"note": "These leave out its decomposition, which has no calculated rate.", "r²SCAN+rVV10": ["stays unless it decomposes", "stays unless it decomposes", "stays unless it decomposes"], "rev-vdW-DF2": ["stays unless it decomposes", "stays unless it decomposes", "stays but may not fill its layer"], "optB88-vdW": ["stays unless it decomposes", "stays unless it decomposes", "stays unless it decomposes"]}, "Al₂O₃": {"r²SCAN+rVV10": ["stays but takes a proton back", "thins or decomposes", "thins or decomposes"], "rev-vdW-DF2": ["thins or decomposes", "thins or decomposes", "thins or decomposes"], "HSE06-D3(BJ)": ["stays but takes a proton back", "thins or decomposes", "thins or decomposes"], "ωB97M-V": ["stays but takes a proton back", "thins or decomposes", "thins or decomposes"]}}, "at_250_C": {"the inhibitor": "By r²SCAN+rVV10, on TiN(100) the inhibitor stays unless it decomposes, and on Al₂O₃ it thins or decomposes. On TiN(100) the layer's form lasts only if the H that it loses is carried off. On TiN(100) no rate is given for the layer's loss by heat or H₂. On Al₂O₃ heat removes a better-held molecule of the layer in about 10^-3 s (C₆H₄N₃* + H* → benzotriazole, +1.4 eV), which may only thin it, as it's crowded. What that leaves can differ from the calculated gap."}}, "run_times": {"about": "Measured hours of all the calculations that this pair draws on, most of which other records share. A card is a GPU.", "programs": ["dft", "dft", "PET-MAD-S 1.6.0", "simple-dftd3 1.7"], "r²SCAN+rVV10": {"core_hours": 2444.76}, "rev-vdW-DF2": {"core_hours": 145.2}, "optB88-vdW": {"core_hours": 212.25}, "HSE06-D3(BJ)": {"core_hours": 36.76, "card_hours": 0.13}, "ωB97M-V": {"core_hours": 92.77, "card_hours": 0.25}, "searches, and other runs": {"core_hours": 793.42, "card_hours": 0.27}}}